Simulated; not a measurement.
{"formula": "FeBAs2O6", "space_group": "C2/c", "property": "band gap", "method": {"name": "HSE06, without phonons or spin–orbit coupling", "program": "dft", "known_error": "In our tests on 44 magnetic insulators of 3d metals, HSE06 missed the measured gap, mostly an edge of absorption, by 0.7 eV on average, and was usually too wide."}, "notes": ["HSE06's band edges were sought on its k-mesh, at points where the ground state's bands lie at or near their edges, and where its own levels pointed to a narrower gap. So a place that symmetry doesn't fix is usually taken from those bands, and is only rough.", "Excitations within a partly filled d shell can absorb light far below this gap.", "Coordinates of k are in the reciprocal axes of the conventional cell.", "The remaining notes are on the crystal's structure and ground state.", "r²SCAN+U+rVV10 can choose the wrong magnetic order, or give one to a crystal that really has none."], "structure": {"cell": {"a": 13.879, "b": 7.992, "c": 4.903, "beta": 110.89}, "sites": [["Fe", "4e", 0, 0.1146, 0.25], ["B", "4e", 0, 0.8013, 0.25], ["As", "8f", 0.1827, 0.3653, 0.1566], ["O", "8f", 0.0488, 0.2973, 0.0214], ["O", "8f", 0.0742, 0.0918, 0.6798], ["O", "8f", 0.1707, 0.4325, 0.492]], "relaxed_in": "r²SCAN+U+rVV10 (U = 2.5 eV on Fe)", "starting_structure": "a calculated one from the Alexandria database"}, "values": {"band_gap_eV": 3.17, "gap_type": "indirect", "valence_top_at": "near k = (0.63, 0, −0.21)", "conduction_bottom_at": "zone-boundary point k = (1, 0, 0)", "least_direct_gap_eV": 3.22, "least_direct_gap_at": "near k = (0.74, 0, −0.12)", "sizes_of_the_largest_moments_within_atomic_spheres_μB": {"Fe": 4.0}}, "ground_state": {"method": "r²SCAN+U+rVV10", "program": "dft", "energy_above_hull_meV_per_atom": 139, "band_gap_eV": 2.27, "magnetic_order": "antiferromagnetic"}, "run_times": {"this_property": ["HSE06 single point with band energies (20 atoms, 40 k-points, bands at 6 k-points, spin-polarised): 77 s on 16 vCPUs (AMD EPYC)."]}}